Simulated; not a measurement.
{"formula": "C10H10LiNO3", "space_group": "C2", "property": "refractive index and optical absorption", "method": {"name": "r²SCAN+rVV10 by independent particles, moved to HSE06's gap, without excitons, local fields, phonons or spin–orbit coupling", "program": "dft", "known_error": "In our tests on 54 crystals with direct gaps over 1.2 eV, it missed the refractive index measured below the gap by 3% on average, while Abbe numbers were about a quarter too high, and absorption near the edge was often only half the measured."}, "notes": ["Local fields would lower the index and the absorption most for light polarised perpendicular to its layers. In our tests on four layered semiconductors, that index less the one within the layers was 0.2 to 0.6 too high, so a large birefringence may be half the real one, and a small one many times too small or of the wrong sign.", "The onsets share the error of HSE06's gap. In our tests on 150 semiconductors to which it gave 1 to 4 eV, HSE06 missed the measured gap by 0.3 eV on average, and was up to about 1 eV too narrow in ionic ones.", "Coordinates of k are in the reciprocal axes of the conventional cell.", "The remaining notes are on the crystal's structure and ground state.", "The gap in r²SCAN+rVV10 is typically 20 to 30% too narrow, by our tests."], "structure": {"cell": {"a": 14.362, "b": 5.045, "c": 13.557, "beta": 112.73}, "sites": [["Li", "4c", 0.1913, 0.0058, 0.01], ["C", "4c", 0.0045, 0.2224, 0.7492], ["C", "4c", 0.0043, 0.3752, 0.1583], ["C", "4c", 0.0959, 0.5121, 0.9105], ["C", "4c", 0.127, 0.7083, 0.626], ["C", "4c", 0.1297, 0.524, 0.549], ["C", "4c", 0.154, 0.6041, 0.2873], ["C", "4c", 0.1943, 0.6949, 0.7305], ["C", "4c", 0.2018, 0.3278, 0.5792], ["C", "4c", 0.2271, 0.8093, 0.3145], ["C", "4c", 0.2297, 0.9953, 0.2347], ["O", "4c", 0.0952, 0.7571, 0.9217], ["O", "4c", 0.166, 0.9824, 0.138], ["O", "4c", 0.1716, 0.3619, 0.9506], ["N", "4c", 0.0844, 0.5733, 0.1921], ["H", "4c", 0.0219, 0.2341, 0.1064], ["H", "4c", 0.0239, 0.3532, 0.6958], ["H", "4c", 0.0637, 0.0756, 0.7824], ["H", "4c", 0.0652, 0.1162, 0.2963], ["H", "4c", 0.0709, 0.8655, 0.6022], ["H", "4c", 0.075, 0.5366, 0.4675], ["H", "4c", 0.0871, 0.7145, 0.1378], ["H", "4c", 0.1556, 0.4659, 0.3493], ["H", "4c", 0.1926, 0.8372, 0.7898], ["H", "4c", 0.2055, 0.1828, 0.5214]], "relaxed_in": "r²SCAN+rVV10", "starting_structure": "a measured one from the Crystallography Open Database"}, "values": {"refractive_index_at_long_wavelengths": 1.8, "electronic_permittivity": 3.24, "refractive_index_at_589_nm": 1.89, "refractive_index_at_589_nm_by_polarisation": {"at 31° from c": 1.7, "along b": 1.95, "at 54° from a": 2.02}, "birefringence_at_long_wavelengths": 0.288, "birefringence_at_589_nm": 0.313, "abbe_number": 8.3, "onset_of_direct_absorption_at_1_per_μm_eV": 2.98, "onset_above_band_gap_eV": 0.02, "onset_of_direct_absorption_at_10_per_μm_eV": 3.01, "direct_absorption_at_589_nm_per_μm": 0, "efficiency_of_an_ideal_solar_cell_0.5_μm_thick_by_direct_absorption_percent": 4.6}, "ground_state": {"method": "r²SCAN+rVV10", "program": "dft", "energy_above_hull_meV_per_atom": 158, "magnetic_order": "none"}, "notes_on_the_results": {"notes": ["Every transition is moved up by 0.68 eV, which makes the least direct gap 2.98 eV, as in HSE06. That is also its band gap, to within 0.02 eV.", "The transition across r²SCAN+rVV10's least direct gap, at the zone-boundary point k = (0, 0, 0.5), is weak: its Kane energy 2|p|²/m is 0.53 eV, as a mean over polarisations. That is summed over the 2 transitions within about 0.03 eV of the lowest. The first transition at that point whose mean Kane energy is 1 eV or more lies 1.92 eV higher. But absorption is strong just above that gap, so the transition across the least direct gap doesn't describe the edge.", "Some polarisation reaches 1 per μm at 2.98 eV, and each has done so by 3.87 eV. But they don't all reach it at once until 4.46 eV.", "Up to 10 eV, the mean ε₂, smoothed, has 5 peaks, of which the lowest in energy and the most prominent are 2.1 at 3.2 eV, 4.2 at 4.6 eV, 2.4 at 6.1 eV and 1.9 at 7.7 eV.", "Sunlight (AM1.5G) offers 2.1 mA/cm² above the band gap of 2.97 eV, of which a film 500 nm thick on a mirror, with no reflection at its front, absorbs 1.9. With only the radiative loss of a perfect absorber with that gap, a film's efficiency would be 4.6%.", "The remaining notes are on the crystal's structure and ground state.", "Its volume ends 5% smaller than in the measured structure from which it began. The calculation leaves out thermal and zero-point expansion."]}, "run_times": {"this_property": ["HSE06 single point with band energies (50 atoms, 25 k-points, bands at 6 k-points): 88 s on 16 vCPUs (AMD EPYC).", "r²SCAN+rVV10 single point with independent-particle optics, 2 runs (50 atoms, 40 k-points): 34 s (1 k-point for the optics, 64 empty bands) and 4.8 min (115 empty bands) on 16 vCPUs (AMD EPYC).", "Together these used 1.8 vCPU-hours."]}}